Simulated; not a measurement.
{"material": "amorphous Si₂₀Ge₁₄Sb₁₀S₄₅.₉Se₁₀.₁", "family": "chalcogenide glasses", "design": {"Ge": 14, "As": 0, "Sb": 10, "Si": 20, "Ga": 0, "chalcogens": {"S": 82, "Se": 18}}, "nominal_atomic_percent": {"Si": 20, "Ge": 14, "Sb": 10, "S": 45.92, "Se": 10.08}, "method": "A learned potential (a NEP fitted to r²SCAN-D3) cooled 16 melts of about 400 atoms from 1400 K at 0.5 K/ps in LAMMPS. The melts were cooled under 0.1 GPa, which was then released. The densities and neighbours are the potential's, at 300 K, over the 16 that stayed amorphous. The mean coordination counts an atom's neighbours, which lie within 1.18 times the sum of the covalent radii. The neighbours are counted in the same way. The rest are means over small cells, which the potential quenched faster. r²SCAN-D3 in the DFT code relaxed the atoms without spin, in a cell whose volume the potential had set, and HSE06 was run on the result. A gap lies between a cell's highest filled and lowest empty levels at Γ. The gap without tail states leaves about four orbitals per hundred atoms out of each band. The formation energy is from the elements' crystals, with no correction. The quench is many orders of magnitude faster than any real melt's, and the glass has no hydrogen or pores, so a deposited film may be denser or lighter. This composition may crystallise or unmix when it is really melted. In tests r²SCAN-D3 lowered the potential's resting cells by 20 to 75 meV/atom, so the potential's structures are approximate.", "check_against_measurements": {"summary": "This method's density was compared with 44 bulk chalcogenide glasses. It was 5% low on average and 12% low at worst, and a change between any two was off by 4.4% (root mean square). Between like glasses of one series it did no better than keeping the volume of an atom constant. The error follows the composition, for a reason that is unchecked. Ge–As–Se glasses with at most 25% Ge and at least 60% Se were 6 to 10% too light and GeS₂ 12%, while selenides with 33 to 40% Ge were within 2%, glasses with Ga within about 3%, and tellurides 0 to 5% too light. The number density is the same quantity over the known mean mass, so it has the same errors. No deposited film was compared, and nor was any gap, formation energy or coordination number.", "properties": {"density": {"bar": "met", "least_change_taken_as_resolved": "13%"}, "number density": {"bar": "met", "least_change_taken_as_resolved": "13%"}}}, "density_g_per_cm3": {"mean": 2.778, "standard_error": 0.019}, "atoms_per_nm3": {"mean": 33.032, "standard_error": 0.221}, "mean_coordination": {"mean": 2.793, "standard_error": 0.005}, "formation_energy_ev_per_atom": {"mean": -0.395, "standard_error": 0.006}, "r2scan_gap_ev": {"mean": 1.143, "standard_error": 0.129}, "r2scan_gap_without_tail_states_ev": {"mean": 1.964, "standard_error": 0.078}, "hse06_gap_ev": {"mean": 1.518, "standard_error": 0.146}, "hse06_gap_without_tail_states_ev": {"mean": 2.407, "standard_error": 0.095}, "each_glass_density_g_per_cm3": [2.663, 2.73, 2.64, 2.867, 2.786, 2.838, 2.866, 2.876, 2.767, 2.8, 2.697, 2.745, 2.748, 2.866, 2.811, 2.743], "neighbours": {"Ge": {"Ge": {"number": 0.85, "distance_angstrom": 2.507}, "Sb": {"number": 0.723, "distance_angstrom": 2.725}, "Si": {"number": 0.008, "distance_angstrom": 2.463}, "S": {"number": 1.432, "distance_angstrom": 2.336}, "Se": {"number": 0.597, "distance_angstrom": 2.47}}, "Sb": {"Ge": {"number": 1.012, "distance_angstrom": 2.725}, "Sb": {"number": 1.478, "distance_angstrom": 2.944}, "Si": {"number": 0.008, "distance_angstrom": 2.622}, "S": {"number": 0.472, "distance_angstrom": 2.495}, "Se": {"number": 0.261, "distance_angstrom": 2.661}}, "Si": {"Ge": {"number": 0.005, "distance_angstrom": 2.463}, "Sb": {"number": 0.004, "distance_angstrom": 2.622}, "Si": {"number": 0.045, "distance_angstrom": 2.572}, "S": {"number": 3.455, "distance_angstrom": 2.135}, "Se": {"number": 0.534, "distance_angstrom": 2.285}}, "S": {"Ge": {"number": 0.437, "distance_angstrom": 2.336}, "Sb": {"number": 0.103, "distance_angstrom": 2.495}, "Si": {"number": 1.505, "distance_angstrom": 2.135}, "S": {"number": 0.001, "distance_angstrom": 2.049}}, "Se": {"Ge": {"number": 0.829, "distance_angstrom": 2.47}, "Sb": {"number": 0.259, "distance_angstrom": 2.661}, "Si": {"number": 1.059, "distance_angstrom": 2.285}}}, "small_cells": {"asked": 6, "relaxed": 6, "with_hse06": 6, "whose_relaxation_ended_early": 0, "with_crystalline_order": 0}, "run_times": ["a learned potential's quench at 0.5 K/ps in LAMMPS, 4 melts to a run, 4 runs (399 to 401 atoms): 5,370 to 5,612 s each on 4 vCPUs (AMD EPYC).", "a learned potential's quench of 6 small cells in LAMMPS (80 atoms): 194 s on 4 vCPUs (AMD EPYC).", "r²SCAN-D3 relaxation, 6 runs (79 to 81 atoms): 52 to 640 s each on 16 vCPUs (Intel Xeon).", "r²SCAN-D3 single point, 6 runs (79 to 81 atoms): 8 to 12 s each on 16 vCPUs (AMD EPYC, Intel Xeon).", "HSE06 single point, 6 runs (79 to 81 atoms): 20 to 44 s each on 16 vCPUs (AMD EPYC, Intel Xeon)."]}